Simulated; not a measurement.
{"formula": "Ca3P3N7", "space_group": "P2/c", "property": "Seebeck coefficient against doping and temperature", "of": {"carriers": "holes"}, "method": {"name": "Boltzmann equation at a constant relaxation time, on r²SCAN's bands with spin–orbit coupling", "program": "The DFT code and BoltzTraP2 26.3.1", "known_error": "In our only tests with gaps over 1 eV in r²SCAN, on three oxides and TiCoSb, whose gaps reach 2.2 eV, it fell short of all 14 measured coefficients, typically by a third."}, "notes": ["BoltzTraP2 interpolated the bands from 232 k-points that symmetry leaves distinct, and misses further points near the edges by about 1 meV.", "Each mass is that of one parabolic band with as many holes and the same conductivity or Seebeck coefficient.", "While one sign of carrier conducts, the coefficient depends on how the relaxation time changes with energy, and not on its length. The second set of values has scattering in proportion to the density of states, which in doped crystals missed measurements by more, nearly always falling short, and sometimes had the wrong sign.", "The highest power factor is sought among the dopings of 10¹⁷ to 10²¹ per cm³ that give the coefficient the carriers' own sign, and leave the Fermi level within 0.5 eV of the gap.", "Doping only moves the Fermi level in the static crystal's bands, which is crude at 10²¹ per cm³. Phonon drag and polarons are left out, and whether the crystal can be so doped or so heated isn't calculated.", "The remaining notes are on the crystal's structure and ground state.", "The gap in r²SCAN is typically 20 to 30% too narrow, by our tests."], "caution": "Some of these results are doubtful; see the notes after them.", "structure": {"cell": {"a": 6.635, "b": 7.141, "c": 7.005, "beta": 104.67}, "sites": [["Ca", "2e", 0, 0.0276, 0.25], ["Ca", "4g", 0.2328, 0.4011, 0.935], ["P", "2f", 0.5, 0.1419, 0.25], ["P", "4g", 0.3197, 0.2102, 0.5754], ["N", "2f", 0.5, 0.6954, 0.25], ["N", "4g", 0.0969, 0.2886, 0.5728], ["N", "4g", 0.3192, 0.0196, 0.0976], ["N", "4g", 0.3791, 0.2805, 0.3684]], "relaxed_in": "r²SCAN", "starting_structure": "a guess, made by putting other elements into another crystal's structure, and relaxing or resizing it with learned potentials"}, "values": {"net_doping_per_cm3": [1e+18, 1e+19, 1e+20, 1e+21], "seebeck_coefficient_microvolt_per_K": {"300 K": [652, 454, 260, 83], "600 K": [723, 525, 327, 134], "900 K": [758, 559, 361, 164]}, "seebeck_coefficient_with_scattering_by_density_of_states_microvolt_per_K": {"300 K": [599, 402, 216, 66], "600 K": [688, 490, 294, 107], "900 K": [727, 529, 331, 136]}, "seebeck_coefficient_by_axis_microvolt_per_K": {"best conducting": {"300 K": [655, 457, 262, 81], "600 K": [721, 522, 324, 130], "900 K": [754, 556, 357, 161]}, "second": {"300 K": [654, 456, 263, 88], "600 K": [730, 531, 334, 141], "900 K": [763, 564, 366, 167]}, "third": {"300 K": [603, 405, 210, 49], "600 K": [685, 487, 291, 120], "900 K": [760, 562, 366, 196]}}, "conductivity_over_relaxation_time_1e18_per_ohm_m_s": {"300 K": [0.017, 0.17, 1.7, 15], "600 K": [0.015, 0.15, 1.5, 14], "900 K": [0.013, 0.13, 1.3, 12]}, "conductivity_over_relaxation_time_by_axis_1e18_per_ohm_m_s": {"best conducting": {"300 K": [0.03, 0.3, 3.0, 27], "600 K": [0.027, 0.27, 2.6, 24], "900 K": [0.023, 0.23, 2.3, 21]}, "second": {"300 K": [0.019, 0.19, 1.8, 18], "600 K": [0.017, 0.17, 1.7, 16], "900 K": [0.015, 0.15, 1.5, 14]}, "third": {"300 K": [0.0023, 0.023, 0.21, 1.1], "600 K": [0.0014, 0.014, 0.13, 0.97], "900 K": [0.0011, 0.011, 0.11, 0.93]}}, "fermi_level_below_the_valence_band_top_eV": {"300 K": [-0.13, -0.07, -0.01, 0.1], "600 K": [-0.32, -0.2, -0.08, 0.08], "900 K": [-0.52, -0.34, -0.16, 0.04]}, "conductivity_mass_in_electron_masses": {"300 K": [1.7, 1.7, 1.7, 1.8], "600 K": [1.9, 1.9, 1.9, 2.1], "900 K": [2.1, 2.1, 2.2, 2.4]}, "seebeck_mass_in_electron_masses": {"300 K": [3.4, 3.4, 3.4, 2.9], "600 K": [3.0, 3.0, 2.9, 2.6], "900 K": [2.6, 2.6, 2.6, 2.3]}, "highest_power_factor_over_relaxation_time_1e10_W_per_m_K2_s": {"300 K": 15, "600 K": 27, "900 K": 33}, "doping_at_that_power_factor_per_cm3": {"300 K": 4e+20, "600 K": 6e+20, "900 K": 8e+20}, "seebeck_coefficient_at_that_power_factor_microvolt_per_K": {"300 K": 159, "600 K": 175, "900 K": 184}, "gap_of_these_bands_eV": 3.67}, "ground_state": {"method": "r²SCAN", "program": "dft", "energy_above_hull_meV_per_atom": 16, "magnetic_order": "none"}, "notes_on_the_results": {"notes": ["The bands have a gap of 3.67 eV, against a gap of 3.67 eV without spin–orbit coupling.", "Within 0.3 eV of their top, the valence bands have maxima at a point near k = (0.07, 0.5, −0.47) (2 valleys). Here k is in the reciprocal axes of the conventional cell. Valleys with a barrier of under 15 meV between them count as one.", "The values without an axis are for grains of all orientations side by side. In so low a symmetry the axes are the conductivity's principal ones, which are found anew at each doping and temperature. It can conduct under 5% as well along the third as it does at best, so the coefficient there is of little use."]}, "run_times": {"this_property": ["r²SCAN+SOC single point with band energies, 3 runs (26 atoms, 36 k-points): from 43 s (bands at 44 k-points) to 2.4 min (bands at 184 k-points) on 16 vCPUs (Intel Xeon), summing to 4.2 min.", "BoltzTraP2, band interpolation and Boltzmann transport (26 atoms, 12 bands, 232 irreducible k-points): 5 s on 4 vCPUs (AMD EPYC).", "BoltzTraP2, band interpolation and search for valleys (26 atoms, 12 bands, 232 irreducible k-points): 3 s on 4 vCPUs (AMD EPYC).", "Together these used 68 vCPU-minutes."]}}